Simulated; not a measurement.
{"formula": "Ta2Nb4In3C3", "space_group": "C2/c", "property": "electric field gradients and quadrupole couplings", "method": {"name": "r²SCAN", "program": "dft", "known_error": "In our tests on 74 crystals, 83 quadrupole couplings of various elements lay typically 10% from the measured ones, and within 25% four times in five, though small ones can be far off."}, "notes": ["The gradients are for atoms at rest. Vzz is the tensor's principal value of largest size. A coupling is the size of eQVzz/h, for the isotope's tabulated quadrupole moment Q (Stone, IAEA, INDC(NDS)-0833, 2021). A site's number counts its element's sites in the structure's order.", "Spin–orbit coupling is left out, which can move the gradients at and beside Ta and In. In our tests it moved some heavy elements' by next to nothing, and Bi's in Bi₂Se₃ by over half."], "caution": "Some of these results are doubtful; see the notes after them.", "structure": {"cell": {"a": 9.512, "b": 5.493, "c": 14.782, "beta": 102.35}, "sites": [["Ta", "8f", 0.0572, 0.0844, 0.9181], ["Nb", "8f", 0.1111, 0.4188, 0.0834], ["Nb", "8f", 0.2213, 0.4156, 0.4167], ["In", "4e", 0, 0.5858, 0.25], ["In", "8f", 0.1655, 0.0828, 0.2494], ["C", "4c", 0.25, 0.25, 0], ["C", "8f", 0.0821, 0.2465, 0.5]], "relaxed_in": "r²SCAN", "starting_structure": "a calculated one from the Open Quantum Materials Database"}, "values": {"sites": {"Ta": {"Vzz_1e21_V_per_m2": 10.8, "asymmetry": 0.07, "isotope": "181Ta", "quadrupole_coupling_size_MHz": 825, "highest_NQR_line_MHz": 177}, "Nb1": {"Vzz_1e21_V_per_m2": 3.99, "asymmetry": 0.08, "isotope": "93Nb", "quadrupole_coupling_size_MHz": 30.8, "highest_NQR_line_MHz": 5.14}, "Nb2": {"Vzz_1e21_V_per_m2": 4.0, "asymmetry": 0.07, "isotope": "93Nb", "quadrupole_coupling_size_MHz": 30.9, "highest_NQR_line_MHz": 5.15}, "In1": {"Vzz_1e21_V_per_m2": -20.7, "asymmetry": 0.05, "Vzz_axis": "at 37° to its shortest bond (to Nb)", "isotope": "115In", "quadrupole_coupling_size_MHz": 387, "highest_NQR_line_MHz": 64.5}, "In2": {"Vzz_1e21_V_per_m2": -20.7, "asymmetry": 0.04, "Vzz_axis": "at 37° to its shortest bond (to Nb)", "isotope": "115In", "quadrupole_coupling_size_MHz": 387, "highest_NQR_line_MHz": 64.5}, "C1": {"Vzz_1e21_V_per_m2": -0.27, "asymmetry": 0.53}, "C2": {"Vzz_1e21_V_per_m2": 0.18, "asymmetry": 0.47}}}, "ground_state": {"method": "r²SCAN", "program": "dft", "energy_above_hull_meV_per_atom": 15, "magnetic_order": "none"}, "notes_on_the_results": {"notes": ["By Löwdin's projections, In1's p orbital along the axis of Vzz holds 0.99 electrons, and the two across it 0.65 each on average; In2's p orbital along the axis of Vzz holds 0.99 electrons, and the two across it 0.65 each on average. These counts move charge from anions to cations, so they compare only between sites with like neighbours, and to about 0.03 electron. In our tests such counts followed large changes of a gradient, but not always those of about 10%.", "At Ta, Nb1, Nb2, C1 and C2, a coarser mesh of k-points may change the gradient by up to a quarter, or by 0.04 × 10²¹ V/m² where it is small."]}, "run_times": {"this_property": ["r²SCAN single point with electric field gradients, 2 runs (24 atoms): 21 s (243 k-points) and 42 s (576 k-points) on 16 vCPUs (AMD EPYC).", "r²SCAN single point (24 atoms, 243 k-points): 21 s on 16 vCPUs (AMD EPYC).", "Together these used 22 vCPU-minutes."]}}